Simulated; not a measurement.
{"formula": "AlO(OH)", "space_group": "Pmn2_1", "property": "the elastic constants, and the bulk, shear and Young's moduli", "method": {"name": "small strains, starting from the crystal as relaxed in PBE+D3", "program": "our DFT code", "run_in": "PBE+D3", "as_run": ["Our DFT code strained the relaxed crystal, in PBE+D3."], "in_general": "The cell is strained slightly along each independent direction, its atoms are relaxed, and the elastic constants are read from the stresses, in the ground state's own method and magnetic order. The moduli are Hill's means for a dense polycrystal at 0 K. They say how a perfect crystal gives at first, and nothing of when it yields or breaks. Our DFT code, VASP or ABINIT gives the forces and stresses, and our own scripts fit the constants to them. Outside our DFT code they also relax the atoms, and they correct VASP's stress for its cutoff."}, "notes": ["Our DFT code strained the relaxed crystal, in PBE+D3."], "values": {"bulk_modulus_in_GPa": 167, "shear_modulus_in_GPa": 142, "Young's_modulus_in_GPa": 332}, "structure": {"cell": {"a": 2.845, "b": 4.226, "c": 4.73}, "sites": [["Al", "2a", 0, 0.2265, 0], ["O", "2a", 0, 0.0036, 0.3438], ["O", "2a", 0, 0.4983, 0.6449], ["H", "2a", 0, 0.2996, 0.5153]], "relaxed_in": "PBE+D3", "starting_structure": "a measured one from the Crystallography Open Database"}, "notes_on_the_results": {"notes": ["Elastic constants in GPa (atoms relaxed under strains of about 1%, x along a and y in the plane of a and b): C₁₁ = 407, C₁₂ = 69.9, C₁₃ = 94.1, C₂₂ = 340, C₂₃ = 48.1, C₃₃ = 346, C₄₄ = 170, C₅₅ = 126, C₆₆ = 125.", "A polycrystal, by Hill's mean: bulk modulus 167 GPa, shear modulus 142 GPa, Young's modulus 332 GPa, Poisson's ratio 0.17."]}, "run_times": {"this_calculation": ["Our DFT code, PBE+D3 relaxation in a fixed cell for the elastic constants, 7 runs (8 atoms, 320 k-points): from 4 s (1 step) to 15 s (5 steps) on 4 vCPUs (AMD EPYC), summing to 82 s."]}}